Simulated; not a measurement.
{"formula": "AgSeF6", "space_group": "P312", "property": "phonon spectrum", "method": {"name": "harmonic phonons by finite displacements in r²SCAN", "program": "Our DFT code for the forces and phonopy 4.13 for the interpolation, with our own scripts for the force constants and sums", "known_error": "In our tests of r²SCAN, 11 of 136 crystals with a measured structure had an imaginary mode, and in 7 crystals whose lowest mode was at 20i to 73i cm⁻¹, VASP's lay within 9 cm⁻¹ of it."}, "notes": ["The force constants are from frozen waves at 4 distinct wavevectors, on a superlattice that is at least 10 Å across.", "The electrons are smeared by 0.15 eV, which weakens any anomaly that comes from the Fermi surface.", "The zone's boundary is listed only where a wave doubles the cell.", "In a metal an imaginary mode can depend on the functional: in our test on a compound without moments, one of about 70i cm⁻¹ in r²SCAN was a real 75 in PBEsol.", "The k-points can move a metal's low modes far: in our tests a denser mesh raised one by half in one metal, and made a large imaginary one real in another.", "The dispersion's lines are in the reciprocal axes of the conventional cell, and run from Γ up to the wave that doubles the primitive cell. A point with * is interpolated, which is least sure for the lowest branches, and can make a real mode imaginary.", "A negative frequency is an imaginary one."], "caution": "Some of these results are doubtful; see the notes after them.", "structure": {"cell": {"a": 5.204, "c": 5.044}, "sites": [["Ag", "1a", 0, 0, 0], ["Se", "1d", "1/3", "2/3", 0.5], ["F", "6l", 0.0478, 0.3733, 0.2831]], "relaxed_in": "r²SCAN", "starting_structure": "a calculated one from the Alexandria database"}, "values": {"has_imaginary_modes": true, "most_imaginary_frequency_cm-1": -86, "most_imaginary_at": "L", "highest_frequency_cm-1": 475, "optical_frequencies_at_gamma_cm-1": [63, 63, 63, 107, 107, 141, 141, 192, 200, 207, 207, 220, 255, 255, 270, 393, 393, 420, 439, 439, 452], "frequencies_at_zone_boundary_cm-1": {"L": [-86, -47, 47, 55, 57, 64, 76, 98, 118, 146, 163, 186, 198, 201, 210, 226, 251, 255, 277, 398, 431, 445, 449, 455], "M": [26, 40, 56, 63, 75, 85, 107, 110, 137, 148, 178, 197, 207, 214, 221, 255, 256, 265, 294, 378, 425, 432, 443, 475], "A": [49, 49, 59, 73, 73, 104, 113, 113, 124, 151, 151, 209, 209, 218, 221, 248, 259, 259, 350, 388, 388, 432, 432, 465]}, "dispersion_cm-1": {"(ζ, 0, 0)": {"ζ = 0": [0, 0, 0, 63, 63, 63, 107, 107, 141, 141, 192, 200, 207, 207, 220, 255, 255, 270, 393, 393, 420, 439, 439, 452], "ζ = 1/8*": [-22, 19, 23, 58, 64, 69, 105, 108, 141, 142, 190, 198, 208, 208, 221, 255, 256, 269, 386, 395, 415, 438, 442, 452], "ζ = 1/6*": [-23, 26, 27, 56, 65, 71, 103, 108, 141, 142, 188, 198, 208, 208, 222, 256, 256, 268, 379, 395, 413, 438, 443, 453], "ζ = 1/4*": [-18, 36, 40, 51, 67, 74, 101, 109, 141, 144, 184, 196, 208, 210, 223, 256, 256, 267, 357, 392, 413, 436, 444, 459], "ζ = 3/8*": [18, 42, 54, 56, 74, 76, 105, 109, 139, 147, 180, 196, 207, 213, 222, 256, 257, 265, 315, 382, 420, 433, 444, 470], "ζ = 1/2": [26, 40, 56, 63, 75, 85, 107, 110, 137, 148, 178, 197, 207, 214, 221, 255, 256, 265, 294, 378, 425, 432, 443, 475]}, "(ζ, ζ, 0)": {"ζ = 0": [0, 0, 0, 63, 63, 63, 107, 107, 141, 141, 192, 200, 207, 207, 220, 255, 255, 270, 393, 393, 420, 439, 439, 452], "ζ = 1/12*": [-23, 22, 25, 57, 64, 71, 104, 108, 141, 142, 189, 198, 208, 208, 222, 255, 256, 268, 383, 395, 414, 439, 442, 452], "ζ = 1/6*": [1, 35, 45, 51, 63, 78, 103, 105, 140, 146, 183, 196, 208, 210, 222, 256, 257, 266, 343, 393, 411, 439, 444, 461], "ζ = 1/4*": [33, 40, 44, 61, 67, 85, 98, 106, 135, 155, 183, 197, 206, 211, 219, 256, 257, 263, 296, 383, 419, 439, 445, 470], "ζ = 1/3*": [20, 46, 46, 66, 71, 83, 96, 104, 133, 157, 190, 200, 203, 211, 214, 256, 258, 261, 278, 380, 424, 438, 448, 472], "ζ = 1/2": [26, 40, 56, 63, 75, 85, 107, 110, 137, 148, 178, 197, 207, 214, 221, 255, 256, 265, 294, 378, 425, 432, 443, 475]}, "(0, 0, ζ)": {"ζ = 0": [0, 0, 0, 63, 63, 63, 107, 107, 141, 141, 192, 200, 207, 207, 220, 255, 255, 270, 393, 393, 420, 439, 439, 452], "ζ = 1/24*": [-6, 10, 10, 61, 63, 64, 101, 116, 140, 141, 190, 201, 206, 208, 220, 255, 256, 269, 392, 394, 419, 436, 442, 451], "ζ = 1/8*": [11, 18, 28, 54, 62, 64, 97, 137, 139, 139, 181, 202, 206, 209, 220, 255, 257, 267, 390, 396, 414, 430, 445, 451], "ζ = 1/4*": [31, 32, 47, 56, 60, 72, 102, 134, 137, 160, 161, 197, 210, 211, 222, 255, 260, 261, 387, 392, 398, 421, 446, 455], "ζ = 3/8*": [44, 46, 55, 64, 69, 91, 106, 125, 137, 140, 162, 202, 211, 215, 222, 253, 257, 261, 363, 386, 394, 423, 441, 462], "ζ = 1/2": [49, 49, 59, 73, 73, 104, 113, 113, 124, 151, 151, 209, 209, 218, 221, 248, 259, 259, 350, 388, 388, 432, 432, 465]}}, "density_of_states": {"bin_width_cm-1": 25, "percent_of_modes": [1, 7, 11, 5, 6, 6, 5, 5, 13, 2, 12, 1, 1, 0, 0, 3, 5, 9, 4], "percent_imaginary": 3.7}, "mean_frequency_cm-1": null, "zero_point_energy_meV_per_atom": null, "vibrational_entropy_J_per_K_mol_atoms": null, "isochoric_heat_capacity_J_per_K_mol_atoms": null}, "ground_state": {"method": "r²SCAN", "program": "our DFT code", "energy_above_hull_meV_per_atom": 86, "magnetic_order": "none"}, "notes_on_the_results": {"notes": ["The imaginary modes weren't calculated again with more k-points, although too few can make one where the bands are steep.", "There are imaginary modes at 1 of the 4 wavevectors that were calculated. The lowest calculated mode is 86i cm⁻¹ at L. It has 92% of its kinetic energy on F. F moves furthest. So the crystal, as calculated, would distort at 0 K, unless zero-point motion prevents it. Heat can make such a structure stable, which harmonic phonons can't show.", "The sums over the modes don't count as values, since they need every mode to be real. With every imaginary mode, which is 3.7% of all, taken as a real one of the same size, the sums over the zone give a mean frequency of 209 cm⁻¹, a zero-point energy of 38.9 meV per atom, and at 298 K an entropy of 33.0 and a heat capacity of 22.3 J/(K·mol of atoms).", "It's calculated as a metal, without LO–TO splitting, so if the real crystal has a gap, the top of each band of modes may be too low.", "The remaining notes are on the crystal's structure and ground state.", "In our runs, under 1% of the halogen-rich crystals that began from a measured structure were metals without moments. So the real crystal may distort, split its valences or take moments, and have a gap, though HSE06 seldom opened one in such a metal's own structure."]}, "run_times": {"this_property": ["Our DFT code, r²SCAN single point, 40 runs: from 17 s to 46 s (both of those: 8 atoms, 864 k-points) on 16 vCPUs, summing to 21 min.", "phonopy, phonon spectrum and thermal properties from given force constants (8 atoms): 2 s on 4 vCPUs (Intel Xeon).", "phonopy, phonon density of states from given force constants (8 atoms): 2 s on 4 vCPUs (Intel Xeon).", "phonopy, phonon dispersion from given force constants (8 atoms): 1 s on 4 vCPUs (Intel Xeon).", "Together these used 5.5 vCPU-hours."]}}